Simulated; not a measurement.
{"formula": "Sr3In3Al2", "space_group": "C2/m", "property": "optical response and colour of a metal", "method": {"name": "r²SCAN", "program": "dft", "known_error": "In our tests on 21 metals, its reflectance near 633 nm missed the measured one by 4 percentage points in the median, but by 19 to 28 in copper, TiN and AuAl₂, and in an earlier test by 38 in VN."}, "notes": ["The spectrum is that of independent particles, without local fields or spin–orbit coupling. The free electrons' damping isn't calculated, but taken as 0.1 eV. The transitions between bands are smeared by 0.1 eV, and their lifetimes, which would smooth peaks and dips, are left out.", "A reflectance is a flat surface's at normal incidence, and the colour is that of its mirror reflection in daylight. They and ε are means over polarisations. The film is free-standing and has that mean ε, and the sunlight is AM1.5G. The sphere is far smaller than the wavelength, and a value for a range is a mean over photon energy.", "The lowest plasmon is taken as the first energy at which ε₁ rises through zero with an ε₂ under 2, or under 5 if that zero is sharp. The strongest peak of energy loss can lie far higher. Over 8 eV ε₁ often grazes zero, so the plasmon can be many eV wide, and another zero could have counted. Its energy hasn't been tested against measurement."], "structure": {"cell": {"a": 19.21, "b": 4.301, "c": 5.981, "beta": 98.71}, "sites": [["Sr", "2a", 0, 0, 0], ["Sr", "4i", 0.1502, 0, 0.571], ["In", "2d", 0, 0.5, 0.5], ["In", "4i", 0.36, 0, 0.9318], ["Al", "4i", 0.2362, 0, 0.1334]], "relaxed_in": "r²SCAN", "starting_structure": "a calculated one from the Alexandria database"}, "values": {"unscreened_plasma_energy_of_free_electrons_eV": 3.46, "least_unscreened_plasma_energy_over_polarisations_eV": 3.02, "polarisation_of_plasmon_and_onset": "in the direction in which the crystal conducts best", "lowest_plasmon_eV": 10.52, "interband_onset_eV": null, "reflectance_percent": {"450 nm": 54, "550 nm": 57, "633 nm": 56, "650 nm": 56}, "permittivity_at_633_nm": {"ε1": -3.7, "ε2": 18}, "interband_ε2": {"0.5 eV": 67, "0.75 eV": 41, "1 eV": 34, "1.25 eV": 26, "1.5 eV": 19, "2 eV": 18, "3 eV": 9.4, "5 eV": 3.9}, "plasmonic_quality_−ε1/ε2_at_633_nm": 0.21, "colour_CIELAB": {"L*": 80, "a*": -2, "b*": 2, "C*": 3}, "sunlight_absorbed_by_an_opaque_piece_percent": 39, "daylight_through_a_10_nm_film_percent": 27, "width_of_hyperbolic_range_eV": 0.0, "absorption_of_a_small_sphere_in_water_um2_per_um3": {"400 to 700 nm": 21, "700 to 1350 nm": 6.4}, "mean_interband_ε2_from_800_to_2500_nm": 34}, "ground_state": {"method": "r²SCAN", "program": "dft", "energy_above_hull_meV_per_atom": 107, "magnetic_order": "none"}, "notes_on_the_results": {"notes": ["The free electrons' plasma energy is 3.46 eV (4.0 along b, 3.3 perpendicular to the bc plane and 3.0 along c). The plasmon is given for light polarised in the direction in which the crystal conducts best. With the transitions between bands, the lowest plasmon lies at 10.52 eV, where that polarisation's ε₁ rises through zero and ε₂, with the free electrons' part, is 0.26.", "For light polarised in the direction in which the crystal conducts best, the ε₂ of the transitions between bands is already over 1 at 0.3 eV, the lowest energy that is looked at, so no onset is given. A clear window, in which it stays under 1 just above the plasmon, is looked for only where the plasmon lies under 5 eV.", "At 633 nm, depending on the polarisation, the reflectance runs from 51 to 60%, a contrast of 8 points by the unrounded values.", "The absorption of a small sphere of it in water has no strong, clear peak between 0.5 and 5 eV, but rises to 145 μm² per μm³ by 5 eV. The sphere's plasmon needs ε₁ near −3.5 and a small ε₂.", "From 0.68 eV to 1.04 eV, ε₁ is negative for one polarisation and positive for another. But to count as hyperbolic it has to be larger in size than ε₂ in both, and no such range is 0.05 eV wide. Within that stretch it comes nearest at 0.92 eV, where ε is −19 + 31i along b and 2.5 + 40i at 12° from c.", "The remaining notes are on the crystal's structure and ground state.", "Another structure of this formula, one from Alexandria in space group Cmcm, lies 107 meV per atom below the crystal."]}, "run_times": {"this_property": ["r²SCAN single point with independent-particle optics (8 atoms, 240 k-points, 120-point k-mesh for the optics, 120 bands, k·p interpolation between the k-points): 1.7 min on 4 vCPUs (Intel Xeon)."]}}